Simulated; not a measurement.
{"formula": "EuCuCmTe3", "space_group": "Cmcm", "property": "relaxed structure and formation energy", "method": {"name": "r²SCAN+rVV10", "program": "dft", "known_error": "On compounds of Pa to Cm in our tests, with or without rVV10, it missed over 50 measured formation enthalpies by 0.07 to 0.08 eV per atom and 147 volumes by 2.2% on average."}, "notes": ["DFT took every step of the relaxation. No distortion of lower symmetry was looked for, except any that an order of spins or orbitals brings, so the crystal may be unstable against one.", "The values with spin–orbit coupling rest on a further run, with no atom moved and the spins started along c. All the others leave it out. With Pa to Cm we haven't tested the coupling's effect on the formation energy against measurement, and it can differ much between functionals and between programs.", "The hull is built from a list of measured and predicted phases of these elements, in the same method. Most of those were relaxed by a learned potential and then loosely by DFT, which in a few left the potential's cell as it was.", "In our tests the cohesive energies of 22 transition metals missed by 0.4 eV per atom on average, and a compound carries its elements' errors in proportion.", "In our tests the cohesive energies of Th to Cm missed by up to 1 eV per atom.", "The density takes Cm's mass number as 247.", "A label such as Te1 counts that element's sites, in the structure's order.", "Our list of phases has no other structure of this formula, so none was compared.", "Nearly all the compounds of Cm from which the hull is built are copies of like elements' compounds, so a missing competing phase is likelier than usual.", "r²SCAN can make the volume of a compound of divalent Eu 5% too small.", "Curium has no stable isotope, so this crystal is radioactive.", "With spin–orbit coupling a gap in r²SCAN+rVV10 is usually too narrow, so it needn't be nearer the real one than the gap without.", "r²SCAN+rVV10 can choose the wrong magnetic order, or give one to a crystal that really has none."], "caution": "Some of these results are doubtful; see the notes after them.", "values": {"formation_energy_eV_per_atom": -1.334, "energy_above_hull_meV_per_atom": 0, "cohesive_energy_eV_per_atom": 4.36, "band_gap_eV": 0.18, "gap_is_direct": false, "least_direct_gap_eV": 0.22, "density_g_per_cm3": 7.97, "volume_Å3_per_atom": 29.34, "magnetic_order": "ferrimagnetic", "kind_of_order_is_decided_in_this_method": false, "net_moment_μB_per_formula_unit": 7.0, "formation_energy_with_spin_orbit_eV_per_atom": -1.315, "band_gap_with_spin_orbit_eV": 0.0, "dimensions_of_bonding": 3, "is_polar": false, "nearest_neighbours_Å": {"Cu–Te": 2.63, "Cm–Te": 3.08, "Eu–Te": 3.28}, "neighbours": {"Eu": "8 Te (2 at 3.28, 4 at 3.30 and 2 at 3.99 Å) and 2 Cu at 3.77 Å [1 more Te at 4.66 Å]", "Cu": "4 Te (2 at 2.63 and 2 at 2.67 Å) and 4 Cm at 3.60 Å [CuTe₄ tetrahedron, angles 102 to 112°]", "Cm": "6 Te (2 at 3.08 and 4 at 3.10 Å) and 4 Cu at 3.60 Å [CmTe₆ octahedron]", "Te1": "2 Cu at 2.67 Å (108° apart), 2 Cm at 3.08 Å and 2 Eu at 3.28 Å", "Te2": "1 Cu at 2.63 Å, 2 Cm at 3.10 Å and 3 Eu (2 at 3.30 and 1 at 3.99 Å)"}, "lowest_mixture_of_other_formulas": [{"formula": "CuCm4Te8", "space_group": "Pc", "share_of_atoms": 0.542, "formation_energy_eV_per_atom": -1.233, "structure_is_by_analogy": true}, {"formula": "EuTe", "space_group": "Fm-3m", "share_of_atoms": 0.333, "formation_energy_eV_per_atom": -1.973, "structure_is_from": "the Materials Project"}, {"formula": "Cu", "share_of_atoms": 0.125}], "energy_above_that_mixture_meV_per_atom": -8}, "structure": {"cell": {"a": 4.322, "b": 14.263, "c": 11.422}, "sites": [["Eu", "4c", 0, 0.2454, 0.25], ["Cu", "4c", 0, 0.5287, 0.25], ["Cm", "4a", 0, 0, 0], ["Te", "4c", 0, 0.9185, 0.25], ["Te", "8f", 0, 0.3551, 0.5712]], "relaxed_in": "r²SCAN+rVV10", "before_relaxation": {"source": "a guess, made by putting other elements into another crystal's structure, with its cell estimated from like compounds, by learned potentials and a fit to DFT's volumes", "space_group": "Cmcm", "cell": {"a": 4.345, "b": 14.559, "c": 11.432}, "sites": [["Eu", "4c", 0, 0.2445, 0.25], ["Cu", "4c", 0, 0.5274, 0.25], ["Cm", "4a", 0, 0, 0], ["Te", "4c", 0, 0.9181, 0.25], ["Te", "8f", 0, 0.3579, 0.5704]]}}, "notes_on_the_results": {"notes": ["The lowest orders that were compared lie within 1 meV per magnetic atom of each other, so in this method the crystal would order only below about 10 K, if at all, unless other pairs of spins couple more strongly.", "Through its 8 Te, Eu shares faces with 2 Eu, edges with 4 Eu, 3 Cu and 6 Cm, and corners with 4 Cu and 4 Cm. Through its 4 Te, Cu shares edges with 3 Eu and 4 Cm, and corners with 4 Eu and 2 Cu (Cu–Te–Cu 108°). Through its 6 Te, Cm shares edges with 6 Eu, 4 Cu and 2 Cm, and corners with 4 Eu and 2 Cm (Cm–Te–Cm 136°).", "The formation energy is relative to distorted bcc Eu (antiferromagnetic in r²SCAN+rVV10), fcc Cu, antiferromagnetic distorted double hcp Cm and trigonal Te.", "The relaxed crystal is itself among the listed phases, one built by analogy with a form of BaGdCuTe₃.", "The magnetic order is undecided, since the lowest states are too close to rank with confidence.", "The gap depends on the order: in r²SCAN+rVV10 and on the same k-points, another state, with opposed spins and no net moment, has a gap that is 0.05 eV wider.", "The band gap is indirect, from Γ to a point near k = (0, 0.75, 0.06). Both edges of the gap belong to the majority spin. The least direct gap within one spin lies at a point near k = (0, 0.75, 0.06). r²SCAN puts europium's filled 4f states too high, so the real gap may be much wider than r²SCAN's. Here k is in the reciprocal axes of the conventional cell.", "With spin–orbit coupling any gap is at most 0.03 eV."]}, "run_times": {"relaxation_and_ground_state": ["r²SCAN+rVV10 single point (12 atoms, 24 k-points, spin-polarised): 2.7 min on 4 vCPUs (Intel Xeon).", "r²SCAN+rVV10 single point, 15 runs (spin-polarised): from 50 s (12 atoms, 144 k-points, light settings) to 29 min (12 atoms, 288 k-points) on 16 vCPUs, summing to 58 min.", "r²SCAN+rVV10 relaxation, with its SCF unconverged (12 atoms, 81 k-points, spin-polarised): 6.7 min on 16 vCPUs (Intel Xeon).", "r²SCAN+rVV10 relaxation, 2 runs (12 atoms, spin-polarised): 2.9 min (108 k-points, 2 steps) and 4.2 min (81 k-points, 6 steps) on 16 vCPUs.", "r²SCAN+rVV10 single point with band energies, 4 runs (12 atoms, spin-polarised): from 2.7 min (108 k-points, bands at 10 k-points) to 8.1 min (48 k-points, bands at 13 k-points) on 16 vCPUs (Intel Xeon), summing to 19 min.", "r²SCAN+rVV10+SOC single point with band energies (12 atoms, 48 k-points, bands at 13 k-points): 13 min on 16 vCPUs (Intel Xeon).", "Together these used 28 vCPU-hours."]}}